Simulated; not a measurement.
{"formula": "Sr2Zn5Sn3", "space_group": "Ibam", "property": "optical response and colour of a metal", "method": {"name": "r²SCAN", "program": "dft", "known_error": "In our tests on 21 metals, its reflectance near 633 nm missed the measured one by 4 percentage points in the median, but by 19 to 28 in copper, TiN and AuAl₂, and in an earlier test by 38 in VN."}, "notes": ["The spectrum is that of independent particles, without local fields or spin–orbit coupling. The free electrons' damping isn't calculated, but taken as 0.1 eV. The transitions between bands are smeared by 0.1 eV, and their lifetimes, which would smooth peaks and dips, are left out.", "A reflectance is a flat surface's at normal incidence, and the colour is that of its mirror reflection in daylight. They and ε are means over polarisations. The film is free-standing and has that mean ε, and the sunlight is AM1.5G. The sphere is far smaller than the wavelength, and a value for a range is a mean over photon energy.", "The lowest plasmon is taken as the first energy at which ε₁ rises through zero with an ε₂ under 2, or under 5 if that zero is sharp. The strongest peak of energy loss can lie far higher. Over 8 eV ε₁ often grazes zero, so the plasmon can be many eV wide, and another zero could have counted. Its energy hasn't been tested against measurement."], "caution": "The crystal's structure or ground state is in some doubt; see the notes after the results.", "values": {"unscreened_plasma_energy_of_free_electrons_eV": 3.69, "least_unscreened_plasma_energy_over_polarisations_eV": 2.77, "polarisation_of_plasmon_and_onset": "along c", "lowest_plasmon_eV": 11.88, "interband_onset_eV": null, "reflectance_percent": {"450 nm": 57, "550 nm": 58, "633 nm": 55, "650 nm": 54}, "permittivity_at_633_nm": {"ε1": 6.4, "ε2": 26}, "interband_ε2": {"0.5 eV": 64, "0.75 eV": 36, "1 eV": 22, "1.25 eV": 18, "1.5 eV": 21, "2 eV": 27, "3 eV": 19, "5 eV": 5.1}, "colour_CIELAB": {"L*": 80, "a*": -1, "b*": 0, "C*": 1}, "sunlight_absorbed_by_an_opaque_piece_percent": 42, "daylight_through_a_10_nm_film_percent": 17, "width_of_hyperbolic_range_eV": 0.0, "absorption_of_a_small_sphere_in_water_um2_per_um3": {"400 to 700 nm": 12, "700 to 1350 nm": 5.6}, "mean_interband_ε2_from_800_to_2500_nm": 29}, "structure": {"cell": {"a": 11.403, "b": 12.685, "c": 6.357}, "sites": [["Sr", "8j", 0.2478, 0.1234, 0], ["Zn", "4a", 0, 0, 0.25], ["Zn", "8g", 0, 0.2564, 0.25], ["Zn", "8j", 0.1319, 0.3653, 0], ["Sn", "4b", 0.5, 0, 0.25], ["Sn", "8j", 0.1347, 0.8714, 0]], "relaxed_in": "r²SCAN", "starting_structure": "a calculated one from the Alexandria database"}, "ground_state": {"method": "r²SCAN", "program": "dft", "energy_above_hull_meV_per_atom": 20, "magnetic_order": "none"}, "notes_on_the_results": {"notes": ["The free electrons' plasma energy is 3.69 eV (2.8 along a, 3.9 along b and 4.2 along c). The plasmon is given for light polarised along c, where the crystal conducts best. That polarisation's ε₁ first rises through zero at 1.47 eV, but with an ε₂ of 18 that is too damped to count as a plasmon. The lowest zero that is sharp, or has little loss, is the plasmon at 11.88 eV.", "Up to 8 eV, the mean ε₂ of the transitions between bands has a local peak of 27 at 2.1 eV. For light polarised along c, the ε₂ of the transitions between bands is already over 1 at 0.3 eV, the lowest energy that is looked at, so no onset is given. A clear window, in which it stays under 1 just above the plasmon, is looked for only where the plasmon lies under 5 eV.", "At 633 nm, depending on the polarisation, it reflects 56% along a, 55% along b and 53% along c, a contrast of 3 points.", "The absorption of a small sphere of it in water has no strong, clear peak between 0.5 and 5 eV, but rises to 93 μm² per μm³ by 5 eV. The sphere's plasmon needs ε₁ near −3.5 and a small ε₂.", "From 0.84 eV to 1.46 eV, ε₁ is negative for one polarisation and positive for another, and that is the widest of several such stretches. But to count as hyperbolic it has to be larger in size than ε₂ in both, and no such range is 0.05 eV wide. Within that stretch it comes nearest at 1.11 eV, where ε is 12 + 16i along a, −6.0 + 28i along b and −14 + 20i along c.", "The remaining notes are on the crystal's structure and ground state.", "Learned potentials relaxed some other structures of this formula and put them higher, and DFT didn't calculate them, so one may still be lower."]}, "run_times": {"this_property": ["r²SCAN single point with independent-particle optics (20 atoms, 144 k-points, 272 bands, k·p interpolation between the k-points): 2.4 min on 16 vCPUs (Intel Xeon)."]}}